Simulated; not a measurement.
{"formula": "Na2CdSnCl6", "space_group": "R3", "property": "band gap", "method": {"name": "HSE06, without phonons or spin–orbit coupling, but for the values that name the coupling", "program": "dft", "known_error": "In our tests on 31 oxides and halides of Zn, Cd, Ga, In, Ge, Sn or Sb, HSE06's gap was nearly always narrower than the measured one, by 0.55 eV on average."}, "notes": ["The change that spin–orbit coupling makes to the gap is from HSE06 made self-consistent with it.", "Coordinates of k are in the reciprocal axes of the conventional cell."], "structure": {"cell": {"a": 6.904, "c": 18.639}, "sites": [["Na", "3a", 0, 0, 0], ["Na", "3a", 0, 0, 0.4948], ["Cd", "3a", 0, 0, 0.6939], ["Sn", "3a", 0, 0, 0.1975], ["Cl", "9b", 0.0242, 0.339, 0.7625], ["Cl", "9b", 0.0346, 0.6635, 0.2672]], "relaxed_in": "r²SCAN+rVV10", "starting_structure": "a calculated one from the Alexandria database"}, "values": {"band_gap_eV": 3.77, "gap_type": "indirect", "valence_top_at": "zone-boundary point k = (0, 0.5, 1)", "conduction_bottom_at": "zone-boundary point k = (0.5, 0, 0.5)", "least_direct_gap_eV": 4.05, "least_direct_gap_at": "zone-boundary point k = (0, 0, 1.5)", "band_gap_with_spin_orbit_eV": 3.74, "least_direct_gap_with_spin_orbit_eV": 4.02}, "ground_state": {"method": "r²SCAN+rVV10", "program": "dft", "energy_above_hull_meV_per_atom": 38, "band_gap_eV": 3.19, "band_gap_with_spin_orbit_eV": 3.16, "magnetic_order": "none"}, "run_times": {"this_property": ["HSE06 single point with band energies, 2 runs (10 atoms): 23 s (16 k-points, bands at 2 k-points) and 26 s (25 k-points, bands at 3 k-points) on 16 vCPUs (Intel Xeon).", "HSE06+SOC single point with band energies (10 atoms, 16 k-points, bands at 2 k-points): 2.7 min on 16 vCPUs (Intel Xeon).", "Together these used 56 vCPU-minutes."]}}